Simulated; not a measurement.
{"formula": "TeSe", "space_group": "P1", "property": "point defect", "of": {"defect": "Cl on Se's site", "site": ["Se", "1a", 0.504, 0.23, 0.6816]}, "method": {"name": "r²SCAN+rVV10 supercell at one k-point, searched from several starting structures in PBEsol, corrected for its size, and set against HSE06's band edges", "program": "VASP 6.6.1, with our DFT code for the band edges and the permittivity, and pydefect 0.10.1 for the correction", "known_error": "Twenty donors' levels were 0.15 eV from measured ones on average, but the seven deeper than 0.1 eV were 0.4 off and the worst 1.4; formation energies were 0.5 eV off for Schottky and Frenkel pairs, nearly all in halides, and a like calculation of neutral oxygen vacancies was 0.8 eV off."}, "notes": ["Charges from +1 to −1 were calculated, in a supercell of 48 atoms whose images lie 11.5 Å apart. There, at one mean-value k-point, away from Γ, VASP relaxed 13 defect structures with PBEsol, and then, with r²SCAN+rVV10, the best at each charge that the defect held. A relaxation stops, often at its first step in the second functional, once it is predicted to gain under 4 meV more in the first or 8 meV in the second, and that gain is counted. One that runs out of steps may have up to 50 meV left. The size correction (after Kumagai and Oba) uses a static permittivity of 19 to 31 by axis. Of three sites it is on the one that is lowest at a charge of +1, by 0.10 and 0.22 eV in PBEsol. Its other charges were started only there, and on another site its levels may differ.", "Cl₂ is taken as no richer than at 1000 K and 1 bar, and all else is at 0 K.", "Only the nearest neighbours are listed, so longer bonds may be left out.", "The remaining notes are on the crystal's structure and ground state.", "Without spin–orbit coupling, a narrow gap in r²SCAN+rVV10 of a compound of Sb, Te, Hg or Tl can be too wide as well as too narrow.", "With spin–orbit coupling a gap in r²SCAN+rVV10 is usually too narrow, so it needn't be nearer the real one than the gap without."], "caution": "Some of these results are doubtful; see the notes after them.", "values": {"host_band_gap_eV": 1.02, "stable_charges": [1, 0], "further_charges_may_be_stable": true, "transition_levels": [{"charges": "+1/0", "above_valence_band_eV": 0.65, "below_conduction_band_eV": 0.37}], "formation_energy_with_fermi_level_at_valence_band_top_eV": {"+1": 0.4, "0": 1.04}, "formation_energy_with_fermi_level_in_mid_gap_eV": 0.91, "growth_for_these_energies": {"favours_the_defect": "most", "chemical_potentials_from_elements_at_0_K_eV": {"Cl": -1.2, "Se": -0.01}, "in_equilibrium_with": ["Cl₂ gas at 1000 K and 1 bar", "solid Te₂Se from our own calculations", "solid TeSe₂ from the Materials Project"]}, "unpaired_electrons": {"+1": 0, "0": 1}, "capture_of_a_carrier": {"charge_before": 0, "captures": "hole", "zero_phonon_line_eV": 0.64, "relaxation_energy_eV": 0.35, "mean_phonon_energy_meV": 10, "huang_rhys_factor": 35.1, "classical_barrier_to_nonradiative_capture_eV": 0.06, "emission_peak_if_radiative_eV": null, "emission_width_at_300_K_eV": null}}, "structure": {"cell": {"a": 4.314, "b": 4.361, "c": 10.986, "alpha": 89.07, "beta": 89.46, "gamma": 61.12}, "sites": [["Te", "1a", 0, 0, 0], ["Te", "1a", 0.0043, 0.9924, 0.5149], ["Te", "1a", 0.7362, 0.7229, 0.336], ["Se", "1a", 0.5047, 0.2229, 0.1666], ["Se", "1a", 0.504, 0.23, 0.6816], ["Se", "1a", 0.7339, 0.7725, 0.8357]], "relaxed_in": "r²SCAN+rVV10", "starting_structure": "a calculated one from the Materials Project"}, "ground_state": {"method": "r²SCAN+rVV10", "program": "our DFT code", "energy_above_hull_meV_per_atom": 2, "magnetic_order": "none"}, "notes_on_the_results": {"notes": ["Aligned by the mean electrostatic potential, HSE06's valence-band top lies 0.19 eV below r²SCAN+rVV10's, and its conduction-band bottom 0.20 eV above r²SCAN+rVV10's, whose gap is 0.63 eV with the supercell's settings. These values leave out spin–orbit coupling, which narrows the ground state's gap by 0.14 eV. Unless it is said below, a deep level stays put while those edges move, so its depth changes by that edge's shift.", "No negative state was found to be stable in the gap (though the crossing (0/−1) lies only 0.11 eV inside the conduction band).", "At a charge of +1, it has 1 Te at 2.64 Å and 1 Se at 2.98 Å, where Se had 1 Se at 2.42 Å and 1 Te at 2.63 Å, and lies 0.4 Å off the site, and one Se atom has moved 0.8 Å away from the defect's site. At a charge of 0, with one unpaired electron and 65% of the atoms' spin on one Se and one Te, it has 1 Te at 2.53 Å, where Se had 1 Se at 2.42 Å and 1 Te at 2.63 Å (of which 1 Se is now 3.16 Å away), and lies 0.4 Å off the site.", "These energies put the crystal 2 meV per atom above its competing phases of other formulas, which is within the functional's error, so it is taken as level with them, which narrows the chemical potentials' range or fixes them.", "At a charge of 0 the defect can capture a hole from the valence-band top, which frees 0.64 eV. The atoms then move, by 6.4 amu^½ Å in mass-weighted distance, and give 0.35 eV to phonons, so the emission peaks at 0.29 eV. Of that relaxation, 0.04 eV is the correction for the cell's size, mostly for the ions' polarisation beyond it. The motion and its forces are only those within the cell. By the forces that set off that motion, the phonons' mean energy is 10 meV, and so the Huang–Rhys factor is 35. That makes the band 0.14 eV wide at half its height in the cold, and 0.32 eV at 300 K. The two states' parabolas cross 0.06 eV up, which is the classical barrier to capture without light. Any error in HSE06's gap passes into these energies. Stiff modes rule the phonons' mean energy, so the Huang–Rhys factor is a lower bound. By these energies so much of what the capture frees goes to phonons that it would hardly give light, so its peak and width are only for information. In our tests in GaN, this method's emission peaks were 0.15 to 0.9 eV too low.", "At a charge of −1 the extra electrons spread widely from each of the search's usual starting structures that settled in PBEsol, whose conduction band lies too low. So four distorted starting structures were relaxed again at a k-point where that band lies 0.24 eV higher. The lowest structure that kept those electrons localised gave no such state back at the usual k-point, with its atoms held. A DX centre isn't ruled out.", "These numbers aren't settled, and are only for information. With the Fermi level at the valence-band top, the formation energy came out at 2.17 eV at a charge of −1."]}, "run_times": {"this_property": ["Our DFT code, r²SCAN single point, 2 runs (6 atoms): 10 s (50 k-points) and 26 s (252 k-points) on 4 vCPUs (Intel Xeon).", "Our DFT code, r²SCAN single point with band energies, 5 runs (6 atoms): from 14 s (140 k-points, bands at 15 k-points) to 56 s (140 k-points, bands at 370 k-points) on 4 vCPUs, summing to 2.3 min.", "Our DFT code, r²SCAN single point with band energies (6 atoms, 140 k-points, bands at 15 k-points): 5 s on 16 vCPUs (AMD EPYC).", "Our DFT code, HSE06 single point with band energies (6 atoms, 96 k-points, bands at 7 k-points): 4.0 min on 16 vCPUs (AMD EPYC).", "Our DFT code, r²SCAN DFPT Γ-point phonons, permittivity and Born charges with their ground state (6 atoms, 252 k-points, further k-points of its own for the field's response): 3.2 min on 16 vCPUs (AMD EPYC).", "pydefect, finite-size charge corrections, 15 runs: 2 to 3 s each on 4 vCPUs (AMD EPYC), summing to 36 s.", "Its runs, timed or not, include those on the perfect crystal, and any on an element, but not those behind its hull of competing phases."]}}